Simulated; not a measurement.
{"formula": "Sr3Ca5Mn3Fe5O24", "space_group": "P1", "property": "relaxed structure and formation energy", "method": {"name": "r²SCAN+U (U = 1.7 eV on Mn and 2.5 eV on Fe)", "program": "dft", "known_error": "On oxides and halides with a U in our tests, it missed measured formation enthalpies by 0.03 eV per atom and volumes by 1% on average. Its competing phases and elements may have used any of our builds. Put on one zero, their energies agreed within 0.13 meV per atom in nine of ten, but about one magnetic run in fifty ended in another state."}, "notes": ["DFT took every step of the relaxation. No distortion of lower symmetry was looked for, except any that an order of spins or orbitals brings, so the crystal may be unstable against one.", "The hull is built from a list of measured and predicted phases of these elements, in the same method. Most of those were relaxed by a learned potential and then loosely by DFT, which in a few left the potential's cell as it was.", "The energies of the metals with a U, and of O₂, F₂ and Cl₂, each have a shift that is fitted to measured formation enthalpies.", "The states at the Fermi level are averaged over about 0.1 eV.", "A label such as Sr1 counts that element's sites, in the structure's order.", "The formation energy is relative to fcc Sr (ferromagnetic in r²SCAN, unlike the real metal; the moments lower that metal by about 8 meV per Sr atom), fcc Ca, Mn's fitted energy, Fe's fitted energy and O₂'s fitted energy.", "r²SCAN+U can choose the wrong magnetic order, or give one to a crystal that really has none."], "caution": "Some of these results are doubtful; see the notes after them.", "values": {"formation_energy_eV_per_atom": -2.327, "energy_above_hull_meV_per_atom": 28, "band_gap_eV": 0.0, "states_at_fermi_level_per_eV_per_atom": 0.12, "unenhanced_sommerfeld_coefficient_mJ_per_K2_per_mol_of_atoms": 0.28, "density_g_per_cm3": 4.92, "volume_Å3_per_atom": 10.9, "magnetic_order": "ferromagnetic", "kind_of_order_is_decided_in_this_method": false, "net_moment_μB_per_formula_unit": 29.0, "dimensions_of_bonding": 3, "is_polar": true, "nearest_neighbours_Å": {"Fe–O": 1.87, "Mn–O": 1.88, "Ca–O": 2.35, "Sr–O": 2.45}, "neighbours": {"Sr1, Sr2 and Sr3": "12 O at 2.45 to 3.10 Å [distorted SrO₁₂ cuboctahedron]", "Ca1 and Ca3": "10 O at 2.35 to 2.93 Å [2 more O at 3.11 to 3.14 Å]", "Ca2": "12 O at 2.37 to 2.98 Å [distorted CaO₁₂ cuboctahedron]", "Ca4 and Ca5": "12 O (8 at 2.38 to 2.63 and 4 at 2.94 to 3.08 Å) [distorted CaO₁₂ cuboctahedron]", "Mn1, Mn2 and Mn3": "6 O at 1.88 to 1.95 Å [MnO₆ octahedron]", "Fe1, Fe2, Fe3 and Fe5": "6 O at 1.89 to 1.95 Å [FeO₆ octahedron, angles 87 to 93°]", "Fe4": "6 O at 1.87 to 1.92 Å [FeO₆ octahedron]", "O1": "2 Fe at 1.94 Å (162° apart), 1 Ca at 2.42 Å and 3 Sr (1 at 2.61, 1 at 2.81 and 1 at 3.00 Å)", "O2": "2 Mn at 1.94 and 1.95 Å (164° apart), 3 Sr (1 at 2.45, 1 at 2.56 and 1 at 2.93 Å) and 1 Ca at 2.86 Å", "O3": "1 Mn at 1.92 Å, 1 Fe at 1.94 Å (Mn–O–Fe 166°), 3 Sr (1 at 2.47, 1 at 2.65 and 1 at 2.71 Å) and 1 Ca at 2.85 Å", "O4": "1 Mn at 1.90 Å, 1 Fe at 1.91 Å (Mn–O–Fe 166°), 1 Sr at 2.50 Å and 3 Ca (1 at 2.55, 1 at 2.66 and 1 at 2.97 Å)", "O5 and O11": "2 Mn at 1.92 to 1.95 Å (157 to 159° apart), 2 Ca at 2.36 to 2.63 Å and 1 Sr at 2.66 to 2.74 Å", "O6 and O21": "2 Fe at 1.90 to 1.92 Å (162° apart), 3 Ca at 2.44 to 2.69 Å and 1 Sr at 3.07 Å", "O7, O22 and O23": "1 Mn at 1.90 to 1.91 Å, 1 Fe at 1.93 to 1.94 Å (Mn–O–Fe 158 to 160°), 2 Ca at 2.37 to 2.64 Å and 1 Sr at 2.65 to 2.73 Å", "O8 and O19": "2 Fe at 1.90 to 1.92 Å (164° apart), 2 Sr at 2.50 to 2.68 Å and 2 Ca (1 at 2.61 to 2.62 and 1 at 3.01 to 3.02 Å)", "O9": "1 Mn at 1.91 Å, 1 Fe at 1.95 Å (Mn–O–Fe 164°), 2 Ca at 2.43 and 2.63 Å and 2 Sr at 2.66 and 3.02 Å", "O10 and O17": "1 Mn at 1.91 Å, 1 Fe at 1.94 Å (Mn–O–Fe 165°), 2 Sr at 2.47 to 2.68 Å and 2 Ca (1 at 2.60 to 2.61 and 1 at 2.98 to 2.99 Å)", "O12": "1 Mn at 1.88 Å, 1 Fe at 1.90 Å (Mn–O–Fe 161°) and 3 Ca (1 at 2.37, 1 at 2.58 and 1 at 2.80 Å)", "O13": "2 Mn at 1.90 and 1.91 Å (156° apart) and 3 Ca (1 at 2.35, 1 at 2.44 and 1 at 2.95 Å)", "O14 and O15": "2 Fe at 1.87 to 1.91 Å (160 to 163° apart) and 4 Ca (2 at 2.40 to 2.49 and 2 at 2.93 to 2.98 Å)", "O16": "2 Fe at 1.92 and 1.94 Å (165° apart), 2 Ca at 2.44 and 2.62 Å and 2 Sr at 2.67 and 3.01 Å", "O18": "1 Mn at 1.92 Å, 1 Fe at 1.95 Å (Mn–O–Fe 160°), 2 Ca at 2.41 and 2.53 Å and 2 Sr at 2.75 and 3.07 Å", "O20": "2 Fe at 1.88 and 1.93 Å (167° apart), 1 Sr at 2.51 Å and 3 Ca (1 at 2.57, 1 at 2.64 and 1 at 2.96 Å)", "O24": "2 Fe at 1.91 and 1.95 Å (168° apart), 1 Ca at 2.49 Å and 3 Sr (1 at 2.53, 1 at 2.85 and 1 at 2.86 Å)"}, "shortest_distances_of_other_pairs_Å": {"Ca–Mn": 3.13, "Ca–Fe": 3.14, "Sr–Mn": 3.21, "Sr–Fe": 3.21, "Sr–Ca": 3.7, "Mn–Mn": 3.72, "Mn–Fe": 3.74, "Fe–Fe": 3.74, "Ca–Ca": 3.76, "Sr–Sr": 3.77}, "lowest_mixture_of_other_formulas": [{"formula": "SrFeO3", "space_group": "Pm-3m", "share_of_atoms": 0.375, "formation_energy_eV_per_atom": -2.236, "structure_is_from": "the Materials Project"}, {"formula": "CaFeO3", "space_group": "Pnma", "share_of_atoms": 0.25, "formation_energy_eV_per_atom": -2.231, "structure_is_from": "the Materials Project"}, {"formula": "Ca2Mn3O8", "space_group": "C2/m", "share_of_atoms": 0.244, "formation_energy_eV_per_atom": -2.432, "structure_is_from": "the Materials Project"}, {"formula": "Ca2MnO4", "space_group": "I4_1/acd", "share_of_atoms": 0.131, "formation_energy_eV_per_atom": -2.784, "structure_is_from": "the Materials Project"}], "energy_above_that_mixture_meV_per_atom": 28}, "structure": {"cell": {"a": 7.572, "b": 7.567, "c": 7.607, "alpha": 90.08, "beta": 90.01, "gamma": 89.99}, "sites": [["Sr", "1a", 0, 0, 0], ["Sr", "1a", 0.0001, 0.4981, 0.4976], ["Sr", "1a", 1.0005, -0.0041, 0.5], ["Ca", "1a", -0.0002, 0.4894, 0.0016], ["Ca", "1a", 0.4997, 0.5209, 0.0225], ["Ca", "1a", 0.4999, 0.514, 0.5252], ["Ca", "1a", 0.4995, 1.0203, 0.0255], ["Ca", "1a", 0.5004, 1.0171, 0.5198], ["Mn", "1a", 0.2534, 0.2577, 0.258], ["Mn", "1a", 0.2542, 0.7541, 0.2584], ["Mn", "1a", 0.746, 0.7541, 0.2583], ["Fe", "1a", 0.2533, 0.2555, 0.7606], ["Fe", "1a", 0.2534, 0.7546, 0.7607], ["Fe", "1a", 0.7468, 0.2574, 0.2583], ["Fe", "1a", 0.7467, 0.255, 0.7608], ["Fe", "1a", 0.7469, 0.7543, 0.7606], ["O", "1a", -0.0003, 0.7271, 0.7892], ["O", "1a", 0.0007, 0.7831, 0.2382], ["O", "1a", 0.0015, 0.2298, 0.2733], ["O", "1a", 0.2366, 0.2299, 0.0104], ["O", "1a", 0.2174, 0.5059, 0.2226], ["O", "1a", 0.2807, 0.5052, 0.788], ["O", "1a", 0.2879, 0.7837, 0.0111], ["O", "1a", 0.2315, 1.0039, 0.7343], ["O", "1a", 0.2773, 0.283, 0.507], ["O", "1a", 0.2318, 0.7284, 0.5075], ["O", "1a", 0.2914, 1.0047, 0.2855], ["O", "1a", 0.4987, 0.2902, 0.2322], ["O", "1a", 0.4997, 0.7082, 0.2839], ["O", "1a", 0.5003, 0.7762, 0.7241], ["O", "1a", 0.5024, 0.2215, 0.7775], ["O", "1a", 0.7232, 0.2812, 0.5111], ["O", "1a", 0.7685, 0.7299, 0.5075], ["O", "1a", 0.7109, 1.0037, 0.283], ["O", "1a", 0.7698, 0.0055, 0.7347], ["O", "1a", 0.7638, 0.2321, 1.0064], ["O", "1a", 0.7178, 0.5035, 0.7871], ["O", "1a", 0.7817, 0.5075, 0.2251], ["O", "1a", 0.7124, 0.7828, 0.011], ["O", "1a", 0.9974, 0.2795, 0.7484]], "relaxed_in": "r²SCAN+U (U = 1.7 eV on Mn and 2.5 eV on Fe)", "before_relaxation": {"source": "a calculated one from the Materials Project", "space_group": "P1", "cell": {"a": 7.711, "b": 7.715, "c": 7.753, "alpha": 90.03, "beta": 90.03, "gamma": 90.01}, "sites": [["Sr", "1a", 0, 0, 0], ["Sr", "1a", 0, 0.5002, 0.4973], ["Sr", "1a", 1, 0.0001, 0.4975], ["Ca", "1a", 0.0003, 0.5005, 0.0006], ["Ca", "1a", 0.4996, 0.5006, 0.0007], ["Ca", "1a", 0.4996, 0.5006, 0.4968], ["Ca", "1a", 0.4997, 0.9997, 0.0008], ["Ca", "1a", 0.4996, 0.9996, 0.4967], ["Mn", "1a", 0.2521, 0.2512, 0.2479], ["Mn", "1a", 0.2522, 0.7493, 0.248], ["Mn", "1a", 0.747, 0.7494, 0.2479], ["Fe", "1a", 0.2524, 0.2509, 0.7496], ["Fe", "1a", 0.2524, 0.7493, 0.7498], ["Fe", "1a", 0.7474, 0.251, 0.2479], ["Fe", "1a", 0.7473, 0.251, 0.7496], ["Fe", "1a", 0.7477, 0.7493, 0.7496], ["O", "1a", 0.0005, 0.7467, 0.7521], ["O", "1a", 0.001, 0.7461, 0.2449], ["O", "1a", 0.0039, 0.2536, 0.2453], ["O", "1a", 0.2554, 0.2535, 0.0015], ["O", "1a", 0.2551, 0.501, 0.245], ["O", "1a", 0.255, 0.5006, 0.7519], ["O", "1a", 0.2553, 0.7467, 0.0015], ["O", "1a", 0.2574, 0.9996, 0.7497], ["O", "1a", 0.2579, 0.251, 0.4959], ["O", "1a", 0.258, 0.7492, 0.4959], ["O", "1a", 0.2585, 0.9992, 0.248], ["O", "1a", 0.4963, 0.2511, 0.2477], ["O", "1a", 0.4991, 0.7494, 0.2479], ["O", "1a", 0.4996, 0.7491, 0.7497], ["O", "1a", 0.5015, 0.2511, 0.7498], ["O", "1a", 0.7423, 0.2511, 0.5012], ["O", "1a", 0.7421, 0.7492, 0.4959], ["O", "1a", 0.7423, 0.9963, 0.2478], ["O", "1a", 0.7426, 0.0018, 0.7497], ["O", "1a", 0.7447, 0.2533, 0.9964], ["O", "1a", 0.7448, 0.4985, 0.7519], ["O", "1a", 0.7448, 0.5039, 0.2455], ["O", "1a", 0.7447, 0.7467, 0.0015], ["O", "1a", 0.9982, 0.2534, 0.7521]]}}, "notes_on_the_results": {"notes": ["The crystal's relaxation moved far from the starting structure.", "Through its 12 O, Sr1 shares faces with 2 Sr, 3 Ca, 3 Mn and 5 Fe, an edge with 1 Ca, and corners with 4 Sr and 8 Ca. Through its 12 O, Sr2 shares faces with 2 Sr, 4 Ca, 3 Mn and 5 Fe, and corners with 4 Sr and 8 Ca. Through its 12 O, Sr3 shares faces with 4 Sr, 2 Ca, 3 Mn and 5 Fe, and corners with 12 Ca. Through its 10 to 12 O, each Ca shares faces with 0 to 3 Sr, 2 to 5 Ca, 0 to 3 Mn and 3 to 5 Fe, edges with 0 to 1 Sr, 0 to 1 Ca, 0 to 3 Mn and 0 to 2 Fe, and corners with 4 to 8 Sr and 4 to 6 Ca. Through its 6 O, Mn1 shares faces with 3 Sr and 4 Ca, an edge with 1 Ca, and corners with 2 Mn (Mn–O–Mn 157 to 159°) and 4 Fe. Through its 6 O, Mn2 shares faces with 3 Sr and 3 Ca, edges with 2 Ca, and corners with 4 Mn (Mn–O–Mn 156 to 164°) and 2 Fe. Through its 6 O, Mn3 shares faces with 3 Sr and 3 Ca, edges with 2 Ca, and corners with 2 Mn (Mn–O–Mn 156 to 164°) and 4 Fe. Through its 6 O, each Fe shares faces with 3 Sr and 4 to 5 Ca, an edge with 0 to 1 Ca, and corners with 0 to 4 Mn and 2 to 6 Fe (Fe–O–Fe 160 to 168°).", "Started from a learned potential's guess instead, DFT ends with 17 of the 40 atoms over 0.15 Å from the places that are given, by up to 0.56 Å for O. That is 10 meV higher for all 40 atoms together.", "No other structure of this formula was found to lie lower.", "The magnetic order is undecided, since the lowest states are too close to rank with confidence.", "Occupations of the d shells' natural orbitals, out of 1 for each spin, with U = 2.5 eV on Fe and 1.7 eV on Mn: Mn1, majority 0.99 × 3, 0.55, 0.52 and minority 0.28, 0.27, 0.14, 0.13 × 2; Mn2, majority 0.99 × 3, 0.54, 0.49 and minority 0.29, 0.28, 0.14 × 2, 0.13; Mn3, majority 0.99 × 3, 0.55, 0.51 and minority 0.28 × 2, 0.14, 0.13 × 2; Fe1, majority 1.00 × 3, 0.89, 0.87 and minority 0.29 × 2, 0.16 × 2, 0.15. Other sites are left out.", "The electrons with a U may settle in several states, and this is the lowest that a search found in this cell.", "The crystal comes out as a metal with its U, which suits insulators: a U favours moments, and an order of charges or orbitals that would open a gap can be missed."]}, "run_times": {"relaxation_and_ground_state": ["The learned potential PET-OMat, first guess at the structure, which DFT may not use (40 atoms): 14 s on 4 vCPUs (AMD EPYC).", "r²SCAN+U single point, 135 runs: from 13 s (40 atoms, 16 k-points, spin-polarised, light settings) to 5.5 min (40 atoms, 200 k-points, spin-polarised) on 16 vCPUs, summing to 2.9 h.", "r²SCAN+U search for the lowest filling of the orbitals, 4 runs (40 atoms, 8 k-points, spin-polarised, light settings): 20 s to 5.3 min each on 16 vCPUs (AMD EPYC), summing to 9.9 min.", "r²SCAN+U relaxation, 11 runs (spin-polarised): from 2.1 min (40 atoms, 36 k-points, 9 steps) to 6.5 min (80 atoms, 50 k-points, 6 steps) on 16 vCPUs (AMD EPYC), summing to 43 min.", "r²SCAN+U single point with band energies, 2 runs (40 atoms, 200 k-points, spin-polarised): 4.2 min (bands at 22 k-points) and 7.0 min (bands at 220 k-points) on 16 vCPUs (AMD EPYC).", "Together these used 64 vCPU-hours."]}}